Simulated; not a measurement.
{"formula": "La2Cu4InGe3", "space_group": "P-4m2", "property": "orbital make-up of the electronic states", "method": {"name": "r²SCAN, with Löwdin's projections of the states", "program": "our DFT code", "known_error": "In our tests on 61 crystals, our DFT code and VASP agreed within 0.05 eV on a centre and 1 point on a share nine times in ten, but another choice of orbitals often changes a share by 10 to 60% of itself, and typically moves a centre by 0.1 eV, or by 0.3 for an early metal's d and 0.7 for a metal's p."}, "notes": ["Our DFT code projects the states on free atoms' orbitals, made orthogonal by Löwdin's method, and our own script averages over energy, so counts and shares are approximate.", "A shell's centre is the mean energy of the middle 80% of its filled states, over all its element's atoms, and its marks are the means around their 10% and 90% points. Its count includes its share of the bonds, so a formally empty shell has one too.", "Energies are from the Fermi level, and states are counted down to −12 eV, or −17 for La 5d, In 5s, In 5p, Ge 4s and Ge 4p. A shell may have gaps between its marks, so its centre is a mean and needn't be a level. Weight in a distant band can pull a mark far out, and the centre too.", "Densities of states are of both spins, and are converged to about 5%, except beside narrow peaks and in dips. Those at the Fermi level are averaged over about 0.1 eV, so beside a steep edge they take in its tail.", "The rest of the states lies in shells that aren't named, such as most elements' outer s, or in no orbital, as between the atoms. Most metals' empty p shells aren't projected on, so their neighbours' counts and shares take in part of that weight.", "The d shell of La is wide enough to take in part of the neighbours' states, so its weight in the filled states and at the Fermi level can be too high.", "The f shell of La is empty in the free atom, so its count is mixed in from other states, and its weight in the filled states and at the Fermi level depends much on the projection.", "These states are calculated without spin–orbit coupling, which would split In 5p."], "structure": {"cell": {"a": 4.258, "c": 10.384}, "sites": [["La", "2g", 0, 0.5, 0.2343], ["Cu", "1a", 0, 0, 0], ["Cu", "1b", 0.5, 0.5, 0], ["Cu", "2g", 0, 0.5, 0.6432], ["In", "1c", 0.5, 0.5, 0.5], ["Ge", "1d", 0, 0, 0.5], ["Ge", "2g", 0, 0.5, 0.8757]], "relaxed_in": "r²SCAN", "starting_structure": "a calculated one from the Alexandria database"}, "values": {"filled_shells": {"La 5d": {"electrons_per_atom": 2.3, "centre_eV": -2.46, "lower_mark_eV": -7.5, "upper_mark_eV": -0.4}, "La 4f": {"electrons_per_atom": 0.2, "centre_eV": -1.82, "lower_mark_eV": -4.9, "upper_mark_eV": -0.2}, "Cu 3d": {"electrons_per_atom": 9.7, "centre_eV": -3.31, "lower_mark_eV": -4.1, "upper_mark_eV": -2.3}, "In 5s": {"electrons_per_atom": 1.2, "centre_eV": -5.82, "lower_mark_eV": -9.2, "upper_mark_eV": -1.7}, "In 5p": {"electrons_per_atom": 2.2, "centre_eV": -3.22, "lower_mark_eV": -8.9, "upper_mark_eV": -0.6}, "Ge 4s": {"electrons_per_atom": 1.4, "centre_eV": -8.67, "lower_mark_eV": -10.0, "upper_mark_eV": -3.4}, "Ge 4p": {"electrons_per_atom": 3.2, "centre_eV": -2.86, "lower_mark_eV": -5.4, "upper_mark_eV": -0.7}}, "states_at_the_fermi_level_per_eV_per_atom": 0.36, "mean_states_per_eV_per_atom_in_ranges_from_the_fermi_level": {"−1.5 to 0 eV": 0.54, "−0.3 to 0 eV": 0.37, "0 to 0.3 eV": 0.36, "0 to 1.5 eV": 0.26}, "shares_at_the_fermi_level_percent": {"Ge 4p": 31, "La 5d": 30, "Cu 3d": 15, "In 5p": 9, "La 4f": 5, "Ge 4s": 2, "In 5s": 2, "the rest": 7}, "states_at_the_fermi_level_per_eV_per_atom_of_its_element": {"La 5d": 0.53, "La 4f": 0.086, "Cu 3d": 0.13, "In 5s": 0.063, "In 5p": 0.33, "Ge 4s": 0.029, "Ge 4p": 0.36}}, "ground_state": {"method": "r²SCAN", "program": "our DFT code", "energy_above_hull_meV_per_atom": 19, "magnetic_order": "none"}, "notes_on_the_results": {"notes": ["Within 1.5 eV of the Fermi level the density of states, per eV and atom and averaged over about 0.1 eV, is highest (0.70) at −1.35 eV. Within 1.5 eV of the Fermi level it is lowest (0.089) at +1.10 eV."]}, "run_times": {"this_property": ["Our DFT code, r²SCAN single point with density of states (10 atoms, 256 k-points, 1,792-point k-mesh for the density of states): 48 s on 16 vCPUs (Intel Xeon)."]}}